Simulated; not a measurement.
{"formula": "Na2MnCrTe4", "space_group": "P2/m", "property": "band gap", "method": {"name": "HSE06, without phonons or spin–orbit coupling", "program": "dft", "known_error": "In our tests HSE06 and r²SCAN disagreed on which magnets are half-metals, as on Co₂MnSi and Co₂FeSi, and we have no test of one spin's gap against measurement."}, "notes": ["HSE06 exaggerates a metal's splitting of the spins, and can make a half-metal of one that really has no such gap, or no moments.", "The calculation keeps the crystal's symmetry, so it could miss a gap that needs orbitals or charges to order, or atoms to pair.", "The remaining notes are on the crystal's structure and ground state.", "r²SCAN+rVV10 can give a metal moments that are too large, or that the real one lacks, and can choose the wrong order."], "structure": {"cell": {"a": 7.045, "b": 4.054, "c": 7.715, "beta": 107.53}, "sites": [["Na", "1a", 0, 0, 0], ["Na", "1e", 0.5, 0.5, 0], ["Mn", "1f", 0, 0.5, 0.5], ["Cr", "1g", 0.5, 0, 0.5], ["Te", "2m", 0.2416, 0, 0.7077], ["Te", "2n", 0.2703, 0.5, 0.2959]], "relaxed_in": "r²SCAN+rVV10", "starting_structure": "a calculated one from the Alexandria database"}, "values": {"band_gap_eV": 0.0, "gap_of_one_spin_eV": 2.05}, "ground_state": {"method": "r²SCAN+rVV10", "program": "dft", "energy_above_hull_meV_per_atom": 22, "band_gap_eV": 0.0, "band_gap_with_spin_orbit_eV": 0.0, "magnetic_order": "ferromagnetic"}, "notes_on_the_results": {"notes": ["It is a half-metal in HSE06: the minority spin has a gap of 2.05 eV, with the Fermi level about 0.2 eV above the gap's lower edge.", "In r²SCAN+rVV10 it is a half-metal too."]}, "run_times": {"this_property": ["HSE06 single point with band energies, 2 runs (8 atoms, 72 k-points, bands at 8 k-points, spin-polarised): 83 s each on 16 vCPUs (Intel Xeon).", "PBEsol+U single point, 6 runs (8 atoms, 12 k-points, spin-polarised): 4 to 11 s each on 4 vCPUs, summing to 35 s.", "PBEsol+U search for the lowest filling of the orbitals (8 atoms, 12 k-points, spin-polarised, light settings): 27 s on 4 vCPUs (AMD EPYC).", "Together these used 48 vCPU-minutes."]}}